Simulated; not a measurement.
{"material": "amorphous Ca₀.₆Be₀.₄O₁ on GaN", "family": "amorphous insulators on GaN and silicon carbide", "design": {"channel": "GaN", "host": "Ca", "guest": "Be", "share": 0.4, "nitrogen": 0}, "what": "one periodic stack of amorphous Ca₀.₆Be₀.₄O₁ and GaN(0001), with two interfaces", "formula": "Be26Ca39Ga120H18N120O74", "method": "Quenched from the melt with the learned potential PET-MAD, and partly relaxed in r²SCAN with the channel's inner planes held. The barriers use this stack's line-up, HSE06 edges for the channel, and dielectric-dependent PBE0 edges for the vibrating glass. The channel is two mirrored halves, whose backs are capped with hydrogen and face each other across a gap.", "check_against_measurements": {"summary": "Barriers for holes were compared with 18 photoemission values from three groups, mostly of simple oxides on GaN. A change of insulator within one group's values was 0.63 eV off, against 1.03 eV for predicting no change, but among the metal oxides alone it was hardly better than predicting no change. Barriers for electrons failed the same check (1.6 eV off, no better than no change), and oxynitrides, the interface's own dipole and the other properties are unchecked.", "properties": {"barrier for holes": {"bar": "missed, with an error in a change of 0.63 eV, where 0.5 was allowed and predicting no change gives 1.03", "least_change_taken_as_resolved": "0.65 eV"}}, "failed": {"barrier for electrons": "an error in a change of 1.63 eV, against a bar of 0.50 and 1.60 for predicting no change"}}, "known_limit": "Against 12 measured cases on GaN and SiC, ten of this method's conduction edges were within about 0.8 eV, as often high as low. MgO's was about 3 eV too low, and that of an oxide of Al and Ti 1.5 eV too high. So a change in the barrier for electrons between insulators was no better than predicting none.", "caveats": ["By our own rule, a cell is partly crystallised if its cations' strongest Bragg peak is over half a perfect crystal's. Glassy ones have 0.15 to 0.4 of it, and some lie between.", "The hybrid's gaps of these glasses can miss those of real films by about 2 eV either way. Silica's is 9.9 eV against a measured 8.9 (Afanas'ev and Stesmans, 2000), and MgO's barriers on GaN are 2.3 eV for holes and 0.1 for electrons, against a measured 1.2 and 2.8 (Supardan and colleagues, 2019)."], "quench_ps": 13.8, "partly_crystallised": false, "strongest_bragg_peak_of_the_cations": 0.249, "barriers_ev": {"electrons": 1.418, "holes": 1.185}, "r2scan_gap_at_one_k_point_ev": 2.401, "largest_force_left_ev_angstrom": 0.074, "structure_from_learned_potential": {"lattice_angstrom": [[9.567, 5.524, 0.0], [-9.567, 5.524, 0.0], [0.0, 0.0, 50.489]], "sites_fractional": [["Ga", 0.0073, 0.4983, 0.5562], ["Ga", 0.1735, 0.8319, 0.5554], ["Ga", 0.0055, 0.9978, 0.5557], ["Ga", 0.1671, 0.3328, 0.559], ["Ga", 0.3404, 0.6684, 0.5561], ["Ga", 0.3403, 0.1679, 0.5542], ["Ga", 0.5056, 0.4983, 0.5544], ["Ga", 0.667, 0.8334, 0.5578], ["Ga", 0.5094, 0.999, 0.555], ["Ga", 0.6712, 0.3312, 0.5553], ["Ga", 0.8399, 0.6671, 0.555], ["Ga", 0.8405, 0.1675, 0.5563], ["N", 0.1717, 0.6654, 0.5432], ["N", 0.3396, 0.9992, 0.5433], ["N", 0.1705, 0.1685, 0.5443], ["N", 0.3348, 0.4967, 0.5443], ["N", 0.5048, 0.8317, 0.542], ["N", 0.5065, 0.3331, 0.5414], ["N", 0.6723, 0.6689, 0.5437], ["N", 0.8371, 0.998, 0.5442], ["N", 0.6743, 0.1673, 0.5429], ["N", 0.839, 0.499, 0.5436], ["N", 0.0068, 0.8333, 0.5422], ["N", 0.0057, 0.3324, 0.5429], ["Ga", 0.1673, 0.6663, 0.5045], ["Ga", 0.3341, 0.9995, 0.5043], ["Ga", 0.1668, 0.1677, 0.5049], ["Ga", 0.3325, 0.499, 0.505], ["Ga", 0.5007, 0.8328, 0.5041], ["Ga", 0.5011, 0.3335, 0.5036], ["Ga", 0.6675, 0.6678, 0.5046], ["Ga", 0.8332, 0.9994, 0.505], ["Ga", 0.6678, 0.1668, 0.5043], ["Ga", 0.8342, 0.4997, 0.5045], ["Ga", 0.001, 0.8336, 0.504], ["Ga", 0.001, 0.3331, 0.5046], ["N", 0.0, 0.5, 0.4916], ["N", 0.1667, 0.8333, 0.4916], ["N", 0.0, 0.0, 0.4916], ["N", 0.1667, 0.3333, 0.4916], ["N", 0.3333, 0.6667, 0.4916], ["N", 0.3333, 0.1667, 0.4916], ["N", 0.5, 0.5, 0.4916], ["N", 0.6667, 0.8333, 0.4916], ["N", 0.5, 0.0, 0.4916], ["N", 0.6667, 0.3333, 0.4916], ["N", 0.8333, 0.6667, 0.4916], ["N", 0.8333, 0.1667, 0.4916], ["Ga", 0.0, 0.5, 0.4528], ["Ga", 0.1667, 0.8333, 0.4528], ["Ga", 0.0, 0.0, 0.4528], ["Ga", 0.1667, 0.3333, 0.4528], ["Ga", 0.3333, 0.6667, 0.4528], ["Ga", 0.3333, 0.1667, 0.4528], ["Ga", 0.5, 0.5, 0.4528], ["Ga", 0.6667, 0.8333, 0.4528], ["Ga", 0.5, 0.0, 0.4528], ["Ga", 0.6667, 0.3333, 0.4528], ["Ga", 0.8333, 0.6667, 0.4528], ["Ga", 0.8333, 0.1667, 0.4528], ["N", 0.1667, 0.6667, 0.4402], ["N", 0.3333, 1.0, 0.4402], ["N", 0.1667, 0.1667, 0.4402], ["N", 0.3333, 0.5, 0.4402], ["N", 0.5, 0.8333, 0.4402], ["N", 0.5, 0.3333, 0.4402], ["N", 0.6667, 0.6667, 0.4402], ["N", 0.8333, 1.0, 0.4402], ["N", 0.6667, 0.1667, 0.4402], ["N", 0.8333, 0.5, 0.4402], ["N", 0.0, 0.8333, 0.4402], ["N", 1.0, 0.3333, 0.4402], ["Ga", 0.1667, 0.6667, 0.4014], ["Ga", 0.3333, 1.0, 0.4014], ["Ga", 0.1667, 0.1667, 0.4014], ["Ga", 0.3333, 0.5, 0.4014], ["Ga", 0.5, 0.8333, 0.4014], ["Ga", 0.5, 0.3333, 0.4014], ["Ga", 0.6667, 0.6667, 0.4014], ["Ga", 0.8333, 1.0, 0.4014], ["Ga", 0.6667, 0.1667, 0.4014], ["Ga", 0.8333, 0.5, 0.4014], ["Ga", 0.0, 0.8333, 0.4014], ["Ga", 1.0, 0.3333, 0.4014], ["N", 0.0, 0.5, 0.3887], ["N", 0.1667, 0.8333, 0.3887], ["N", 0.0, 0.0, 0.3887], ["N", 0.1667, 0.3333, 0.3887], ["N", 0.3333, 0.6667, 0.3887], ["N", 0.3333, 0.1667, 0.3887], ["N", 0.5, 0.5, 0.3887], ["N", 0.6667, 0.8333, 0.3887], ["N", 0.5, 0.0, 0.3887], ["N", 0.6667, 0.3333, 0.3887], ["N", 0.8333, 0.6667, 0.3887], ["N", 0.8333, 0.1667, 0.3887], ["Ga", 0.0, 0.5, 0.35], ["Ga", 0.1667, 0.8333, 0.35], ["Ga", 0.0, 0.0, 0.35], ["Ga", 0.1667, 0.3333, 0.35], ["Ga", 0.3333, 0.6667, 0.35], ["Ga", 0.3333, 0.1667, 0.35], ["Ga", 0.5, 0.5, 0.35], ["Ga", 0.6667, 0.8333, 0.35], ["Ga", 0.5, 0.0, 0.35], ["Ga", 0.6667, 0.3333, 0.35], ["Ga", 0.8333, 0.6667, 0.35], ["Ga", 0.8333, 0.1667, 0.35], ["N", 0.1667, 0.6667, 0.3373], ["N", 0.3333, 1.0, 0.3373], ["N", 0.1667, 0.1667, 0.3373], ["N", 0.3333, 0.5, 0.3373], ["N", 0.5, 0.8333, 0.3373], ["N", 0.5, 0.3333, 0.3373], ["N", 0.6667, 0.6667, 0.3373], ["N", 0.8333, 1.0, 0.3373], ["N", 0.6667, 0.1667, 0.3373], ["N", 0.8333, 0.5, 0.3373], ["N", 0.0, 0.8333, 0.3373], ["N", 1.0, 0.3333, 0.3373], ["H", 0.3333, 1.0, 0.3171], ["H", 0.1667, 0.1667, 0.3171], ["H", 0.3333, 0.5, 0.3171], ["H", 0.5, 0.8333, 0.3171], ["H", 0.6667, 0.6667, 0.3171], ["H", 0.6667, 0.1667, 0.3171], ["H", 0.8333, 0.5, 0.3171], ["H", 0.0, 0.8333, 0.3171], ["H", 1.0, 0.3333, 0.3171], ["Ga", 0.0063, 0.4973, 0.9984], ["Ga", 0.1704, 0.8363, 0.9979], ["Ga", 0.999, 0.0, 0.9989], ["Ga", 0.1683, 0.3357, 0.0026], ["Ga", 0.337, 0.666, 0.9963], ["Ga", 0.3341, 0.174, 0.9995], ["Ga", 0.4989, 0.5021, 0.0016], ["Ga", 0.671, 0.8366, 0.9977], ["Ga", 0.5024, 0.9996, 0.0072], ["Ga", 0.6552, 0.3292, 0.9986], ["Ga", 0.8337, 0.6631, 0.998], ["Ga", 0.8392, 0.1727, 0.0006], ["N", 0.1707, 0.6696, 0.0109], ["N", 0.3361, 0.0053, 0.0118], ["N", 0.1658, 0.1643, 0.0133], ["N", 0.3334, 0.5045, 0.0134], ["N", 0.5014, 0.8317, 0.0122], ["N", 0.4973, 0.3338, 0.014], ["N", 0.6706, 0.6697, 0.0122], ["N", 0.835, 0.0021, 0.0123], ["N", 0.6675, 0.1691, 0.0126], ["N", 0.8325, 0.494, 0.0105], ["N", 0.001, 0.8328, 0.0112], ["N", 0.0033, 0.3366, 0.0146], ["Ga", 0.1675, 0.6667, 0.0501], ["Ga", 0.3314, 0.0006, 0.0517], ["Ga", 0.1662, 0.1659, 0.0516], ["Ga", 0.3333, 0.5011, 0.0516], ["Ga", 0.5, 0.8301, 0.0516], ["Ga", 0.4997, 0.3332, 0.0519], ["Ga", 0.6681, 0.6675, 0.0508], ["Ga", 0.8337, 0.9999, 0.0509], ["Ga", 0.6689, 0.1693, 0.052], ["Ga", 0.8338, 0.4994, 0.0501], ["Ga", 0.9998, 0.8331, 0.0504], ["Ga", 0.0006, 0.3345, 0.0521], ["N", 0.0, 0.5, 0.0641], ["N", 0.1667, 0.8333, 0.0641], ["N", 0.0, 0.0, 0.0641], ["N", 0.1667, 0.3333, 0.0641], ["N", 0.3333, 0.6667, 0.0641], ["N", 0.3333, 0.1667, 0.0641], ["N", 0.5, 0.5, 0.0641], ["N", 0.6667, 0.8333, 0.0641], ["N", 0.5, 0.0, 0.0641], ["N", 0.6667, 0.3333, 0.0641], ["N", 0.8333, 0.6667, 0.0641], ["N", 0.8333, 0.1667, 0.0641], ["Ga", 0.0, 0.5, 0.1029], ["Ga", 0.1667, 0.8333, 0.1029], ["Ga", 0.0, 0.0, 0.1029], ["Ga", 0.1667, 0.3333, 0.1029], ["Ga", 0.3333, 0.6667, 0.1029], ["Ga", 0.3333, 0.1667, 0.1029], ["Ga", 0.5, 0.5, 0.1029], ["Ga", 0.6667, 0.8333, 0.1029], ["Ga", 0.5, 0.0, 0.1029], ["Ga", 0.6667, 0.3333, 0.1029], ["Ga", 0.8333, 0.6667, 0.1029], ["Ga", 0.8333, 0.1667, 0.1029], ["N", 0.1667, 0.6667, 0.1156], ["N", 0.3333, 1.0, 0.1156], ["N", 0.1667, 0.1667, 0.1156], ["N", 0.3333, 0.5, 0.1156], ["N", 0.5, 0.8333, 0.1156], ["N", 0.5, 0.3333, 0.1156], ["N", 0.6667, 0.6667, 0.1156], ["N", 0.8333, 1.0, 0.1156], ["N", 0.6667, 0.1667, 0.1156], ["N", 0.8333, 0.5, 0.1156], ["N", 0.0, 0.8333, 0.1156], ["N", 1.0, 0.3333, 0.1156], ["Ga", 0.1667, 0.6667, 0.1543], ["Ga", 0.3333, 1.0, 0.1543], ["Ga", 0.1667, 0.1667, 0.1543], ["Ga", 0.3333, 0.5, 0.1543], ["Ga", 0.5, 0.8333, 0.1543], ["Ga", 0.5, 0.3333, 0.1543], ["Ga", 0.6667, 0.6667, 0.1543], ["Ga", 0.8333, 1.0, 0.1543], ["Ga", 0.6667, 0.1667, 0.1543], ["Ga", 0.8333, 0.5, 0.1543], ["Ga", 0.0, 0.8333, 0.1543], ["Ga", 1.0, 0.3333, 0.1543], ["N", 0.0, 0.5, 0.167], ["N", 0.1667, 0.8333, 0.167], ["N", 0.0, 0.0, 0.167], ["N", 0.1667, 0.3333, 0.167], ["N", 0.3333, 0.6667, 0.167], ["N", 0.3333, 0.1667, 0.167], ["N", 0.5, 0.5, 0.167], ["N", 0.6667, 0.8333, 0.167], ["N", 0.5, 0.0, 0.167], ["N", 0.6667, 0.3333, 0.167], ["N", 0.8333, 0.6667, 0.167], ["N", 0.8333, 0.1667, 0.167], ["Ga", 0.0, 0.5, 0.2058], ["Ga", 0.1667, 0.8333, 0.2058], ["Ga", 0.0, 0.0, 0.2058], ["Ga", 0.1667, 0.3333, 0.2058], ["Ga", 0.3333, 0.6667, 0.2058], ["Ga", 0.3333, 0.1667, 0.2058], ["Ga", 0.5, 0.5, 0.2058], ["Ga", 0.6667, 0.8333, 0.2058], ["Ga", 0.5, 0.0, 0.2058], ["Ga", 0.6667, 0.3333, 0.2058], ["Ga", 0.8333, 0.6667, 0.2058], ["Ga", 0.8333, 0.1667, 0.2058], ["N", 0.1667, 0.6667, 0.2184], ["N", 0.3333, 1.0, 0.2184], ["N", 0.1667, 0.1667, 0.2184], ["N", 0.3333, 0.5, 0.2184], ["N", 0.5, 0.8333, 0.2184], ["N", 0.5, 0.3333, 0.2184], ["N", 0.6667, 0.6667, 0.2184], ["N", 0.8333, 1.0, 0.2184], ["N", 0.6667, 0.1667, 0.2184], ["N", 0.8333, 0.5, 0.2184], ["N", 0.0, 0.8333, 0.2184], ["N", 1.0, 0.3333, 0.2184], ["H", 0.3333, 1.0, 0.2386], ["H", 0.1667, 0.1667, 0.2386], ["H", 0.3333, 0.5, 0.2386], ["H", 0.5, 0.8333, 0.2386], ["H", 0.6667, 0.6667, 0.2386], ["H", 0.6667, 0.1667, 0.2386], ["H", 0.8333, 0.5, 0.2386], ["H", 0.0, 0.8333, 0.2386], ["H", 1.0, 0.3333, 0.2386], ["Ca", 0.1985, 0.1601, 0.6182], ["Ca", 0.242, 0.6054, 0.6956], ["O", 0.684, 0.4892, 0.6449], ["O", 0.5275, 0.9876, 0.5909], ["O", 0.0352, 0.4181, 0.7676], ["O", 0.3098, 0.7186, 0.7992], ["Ca", 0.8308, 0.7519, 0.7179], ["Be", 0.5588, 0.7885, 0.705], ["Ca", 0.2244, 0.7274, 0.8784], ["Be", 0.0112, 0.3165, 0.9535], ["O", 0.2373, 0.57, 0.904], ["O", 0.1228, 0.9976, 0.7029], ["O", 0.688, 0.7854, 0.7708], ["O", 0.914, 0.3285, 0.6377], ["O", 0.4856, 0.4863, 0.9662], ["O", 0.851, 0.4, 0.8078], ["O", 0.5296, 0.3283, 0.6848], ["O", 0.5167, 0.475, 0.5905], ["O", 0.9934, 0.8604, 0.7526], ["O", 0.7358, 0.2835, 0.747], ["O", 0.7708, 0.3283, 0.9045], ["O", 0.2408, 0.0113, 0.6466], ["O", 0.6894, 0.8102, 0.9074], ["Be", 0.5113, 0.3319, 0.5955], ["Ca", 0.4142, 0.0681, 0.9396], ["O", 0.8198, 0.7631, 0.6521], ["Be", 0.2428, 0.7825, 0.7802], ["O", 0.0378, 0.1161, 0.6486], ["Ca", 0.4894, 0.8833, 0.8237], ["Ca", 0.44, 0.7323, 0.762], ["O", 0.9932, 0.6528, 0.9091], ["Ca", 0.8411, 0.5661, 0.8298], ["O", 0.1518, 0.7458, 0.6904], ["O", 0.5036, 0.4127, 0.9219], ["Ca", 0.0455, 0.8693, 0.6652], ["O", 0.3367, 0.8845, 0.9116], ["O", 0.1467, 0.33, 0.597], ["Be", 0.9174, 0.0705, 0.6681], ["O", 0.6362, 0.9651, 0.7851], ["O", 0.6289, 0.0612, 0.9281], ["Ca", 0.5381, 0.057, 0.7427], ["Be", 0.6792, 0.8549, 0.7975], ["O", 0.5396, 0.1864, 0.6469], ["Be", 0.4919, 0.8351, 0.6037], ["Ca", 0.1125, 0.3436, 0.6624], ["O", 0.3609, 0.6874, 0.5921], ["Ca", 0.1794, 0.6636, 0.6209], ["Be", 0.7417, 0.6773, 0.7697], ["O", 0.601, 0.3099, 0.963], ["Be", 0.0159, 0.8291, 0.5949], ["O", 0.2885, 0.544, 0.7382], ["Ca", 0.9222, 0.2909, 0.7234], ["Be", 0.8198, 0.6169, 0.6596], ["O", 0.0154, 0.479, 0.5925], ["Ca", 0.6069, 0.3758, 0.8891], ["O", 0.3166, 0.1936, 0.9621], ["Be", 0.4268, 0.986, 0.8879], ["O", 0.1602, 0.2943, 0.7432], ["Ca", 0.6911, 0.0428, 0.6916], ["O", 0.3725, 0.191, 0.5903], ["Be", 0.4337, 0.7287, 0.6527], ["O", 0.0279, 0.4796, 0.962], ["Ca", 0.8468, 0.4918, 0.6156], ["O", 0.4249, 0.8447, 0.6335], ["Ca", 0.821, 0.209, 0.7822], ["Ca", 0.8551, 0.9963, 0.6161], ["Ca", 0.0052, 0.4103, 0.8944], ["O", 0.6547, 0.819, 0.8268], ["Ca", 0.0113, 0.8296, 0.9398], ["O", 0.1956, 0.8605, 0.962], ["Be", 0.8804, 0.3555, 0.6672], ["O", 0.1507, 0.3073, 0.9662], ["Ca", 0.2908, 0.183, 0.6793], ["Be", 0.9935, 0.3309, 0.6036], ["Ca", 0.6566, 0.6531, 0.9406], ["O", 0.6512, 0.3256, 0.5923], ["O", 0.3346, 0.8762, 0.7576], ["Ca", 0.0275, 0.0732, 0.7328], ["Ca", 0.5009, 0.5193, 0.6751], ["O", 0.3951, 0.3422, 0.6417], ["Be", 0.7006, 0.7964, 0.6623], ["O", 0.6503, 0.8323, 0.5945], ["O", 0.2842, 0.3945, 0.6948], ["Ca", 0.5147, 0.831, 0.9284], ["O", 0.8397, 0.0783, 0.7488], ["Be", 0.1625, 0.1724, 0.961], ["O", 0.5928, 0.8819, 0.7306], ["Be", 0.0055, 0.612, 0.6795], ["Ca", 0.6822, 0.6582, 0.6154], ["Ca", 0.8202, 0.4358, 0.9443], ["Ca", 0.6862, 0.1655, 0.6192], ["O", 0.4531, 0.7854, 0.6848], ["O", 0.8388, 0.6522, 0.9613], ["Ca", 0.3604, 0.9227, 0.6709], ["O", 0.8627, 0.611, 0.691], ["Ca", 0.8542, 0.4946, 0.7684], ["Be", 0.9817, 0.7733, 0.7771], ["O", 0.5526, 0.6931, 0.6453], ["Be", 0.6506, 0.175, 0.9087], ["O", 0.0072, 0.4594, 0.6858], ["O", 0.7756, 0.5959, 0.8711], ["O", 0.7642, 0.9671, 0.658], ["Be", 0.265, 0.4026, 0.7239], ["O", 0.7457, 0.2693, 0.6834], ["O", 0.356, 0.6689, 0.9602], ["O", 0.8392, 0.6786, 0.7922], ["Be", 0.7084, 0.9363, 0.7554], ["O", 0.6792, 0.8468, 0.962], ["O", 0.8645, 0.184, 0.5928], ["Ca", 0.1846, 0.6776, 0.9383], ["Ca", 0.3007, 0.4555, 0.9338], ["O", 0.5067, 0.1442, 0.8953], ["O", 0.0107, 0.5899, 0.8584], ["Be", 0.5416, 0.3377, 0.6506], ["Be", 0.9234, 0.6154, 0.8812], ["O", 0.2761, 0.5748, 0.6505], ["O", 0.0162, 0.9713, 0.5924], ["O", 0.0186, 0.2762, 0.9236], ["Be", 0.4928, 0.3632, 0.952], ["Ca", 0.7038, 0.4138, 0.7132], ["O", 0.874, 0.6885, 0.5916], ["O", 0.8608, 0.2118, 0.9659], ["Ca", 0.1684, 0.8621, 0.7286], ["O", 0.5006, 0.0799, 0.6998], ["O", 0.027, 0.0255, 0.9616], ["O", 0.9793, 0.6366, 0.6481], ["Ca", 0.8282, 0.0501, 0.9365], ["O", 0.9363, 0.15, 0.6938], ["Ca", 0.3649, 0.0091, 0.6133], ["O", 0.659, 0.7445, 0.6941], ["Be", 0.1606, 0.4242, 0.7546], ["Ca", 0.6983, 0.755, 0.867], ["O", 0.1581, 0.8313, 0.5926], ["O", 0.4167, 0.912, 0.8617], ["Ca", 0.089, 0.5389, 0.807], ["Be", 0.5769, 0.209, 0.6786], ["O", 0.0816, 0.7138, 0.7822], ["Ca", 0.3617, 0.5054, 0.6158], ["O", 0.7237, 0.5777, 0.7462]]}, "structure_after_r2scan": {"lattice_angstrom": [[9.567, 5.524, 0.0], [-9.567, 5.524, 0.0], [0.0, 0.0, 50.489]], "sites_fractional": [["Ga", 0.0018, 0.499, 0.5561], ["Ga", 0.1691, 0.8319, 0.5557], ["Ga", 0.0013, 0.9972, 0.5557], ["Ga", 0.1667, 0.3326, 0.5566], ["Ga", 0.3365, 0.6691, 0.5562], ["Ga", 0.3355, 0.167, 0.5545], ["Ga", 0.5022, 0.4984, 0.5545], ["Ga", 0.6659, 0.8318, 0.5571], ["Ga", 0.5042, 0.9968, 0.556], ["Ga", 0.6656, 0.3294, 0.5561], ["Ga", 0.8353, 0.6655, 0.5556], ["Ga", 0.8343, 0.1648, 0.5561], ["N", 0.1675, 0.6652, 0.5434], ["N", 0.3361, 0.9988, 0.5436], ["N", 0.1668, 0.1664, 0.5436], ["N", 0.3334, 0.4992, 0.5439], ["N", 0.502, 0.8317, 0.5424], ["N", 0.5023, 0.3322, 0.5418], ["N", 0.6692, 0.6664, 0.5433], ["N", 0.8351, 0.9989, 0.5437], ["N", 0.6686, 0.1652, 0.5435], ["N", 0.8337, 0.4972, 0.5438], ["N", 0.0024, 0.8321, 0.5424], ["N", 0.0012, 0.3323, 0.5429], ["Ga", 0.1668, 0.6664, 0.5046], ["Ga", 0.3339, 0.9996, 0.5046], ["Ga", 0.1664, 0.1669, 0.5045], ["Ga", 0.333, 0.4999, 0.5047], ["Ga", 0.5005, 0.8332, 0.5043], ["Ga", 0.5008, 0.3334, 0.5038], ["Ga", 0.6673, 0.6674, 0.5046], ["Ga", 0.8332, 0.9996, 0.5048], ["Ga", 0.6669, 0.1665, 0.5046], ["Ga", 0.8333, 0.4996, 0.5048], ["Ga", 0.0003, 0.8332, 0.5042], ["Ga", 0.0001, 0.3331, 0.5045], ["N", 0.0, 0.5, 0.4916], ["N", 0.1667, 0.8333, 0.4916], ["N", 0.0, 0.0, 0.4916], ["N", 0.1667, 0.3333, 0.4916], ["N", 0.3333, 0.6667, 0.4916], ["N", 0.3333, 0.1667, 0.4916], ["N", 0.5, 0.5, 0.4916], ["N", 0.6667, 0.8333, 0.4916], ["N", 0.5, 0.0, 0.4916], ["N", 0.6667, 0.3333, 0.4916], ["N", 0.8333, 0.6667, 0.4916], ["N", 0.8333, 0.1667, 0.4916], ["Ga", 0.0, 0.5, 0.4528], ["Ga", 0.1667, 0.8333, 0.4528], ["Ga", 0.0, 0.0, 0.4528], ["Ga", 0.1667, 0.3333, 0.4528], ["Ga", 0.3333, 0.6667, 0.4528], ["Ga", 0.3333, 0.1667, 0.4528], ["Ga", 0.5, 0.5, 0.4528], ["Ga", 0.6667, 0.8333, 0.4528], ["Ga", 0.5, 0.0, 0.4528], ["Ga", 0.6667, 0.3333, 0.4528], ["Ga", 0.8333, 0.6667, 0.4528], ["Ga", 0.8333, 0.1667, 0.4528], ["N", 0.1667, 0.6667, 0.4402], ["N", 0.3333, 1.0, 0.4402], ["N", 0.1667, 0.1667, 0.4402], ["N", 0.3333, 0.5, 0.4402], ["N", 0.5, 0.8333, 0.4402], ["N", 0.5, 0.3333, 0.4402], ["N", 0.6667, 0.6667, 0.4402], ["N", 0.8333, 1.0, 0.4402], ["N", 0.6667, 0.1667, 0.4402], ["N", 0.8333, 0.5, 0.4402], ["N", 0.0, 0.8333, 0.4402], ["N", 1.0, 0.3333, 0.4402], ["Ga", 0.1667, 0.6667, 0.4014], ["Ga", 0.3333, 1.0, 0.4014], ["Ga", 0.1667, 0.1667, 0.4014], ["Ga", 0.3333, 0.5, 0.4014], ["Ga", 0.5, 0.8333, 0.4014], ["Ga", 0.5, 0.3333, 0.4014], ["Ga", 0.6667, 0.6667, 0.4014], ["Ga", 0.8333, 1.0, 0.4014], ["Ga", 0.6667, 0.1667, 0.4014], ["Ga", 0.8333, 0.5, 0.4014], ["Ga", 0.0, 0.8333, 0.4014], ["Ga", 1.0, 0.3333, 0.4014], ["N", 0.0, 0.5, 0.3887], ["N", 0.1667, 0.8333, 0.3887], ["N", 0.0, 0.0, 0.3887], ["N", 0.1667, 0.3333, 0.3887], ["N", 0.3333, 0.6667, 0.3887], ["N", 0.3333, 0.1667, 0.3887], ["N", 0.5, 0.5, 0.3887], ["N", 0.6667, 0.8333, 0.3887], ["N", 0.5, 0.0, 0.3887], ["N", 0.6667, 0.3333, 0.3887], ["N", 0.8333, 0.6667, 0.3887], ["N", 0.8333, 0.1667, 0.3887], ["Ga", 0.0, 0.5, 0.35], ["Ga", 0.1667, 0.8333, 0.35], ["Ga", 0.0, 0.0, 0.35], ["Ga", 0.1667, 0.3333, 0.35], ["Ga", 0.3333, 0.6667, 0.35], ["Ga", 0.3333, 0.1667, 0.35], ["Ga", 0.5, 0.5, 0.35], ["Ga", 0.6667, 0.8333, 0.35], ["Ga", 0.5, 0.0, 0.35], ["Ga", 0.6667, 0.3333, 0.35], ["Ga", 0.8333, 0.6667, 0.35], ["Ga", 0.8333, 0.1667, 0.35], ["N", 0.1667, 0.6667, 0.3373], ["N", 0.3333, 1.0, 0.3373], ["N", 0.1667, 0.1667, 0.3373], ["N", 0.3333, 0.5, 0.3373], ["N", 0.5, 0.8333, 0.3373], ["N", 0.5, 0.3333, 0.3373], ["N", 0.6667, 0.6667, 0.3373], ["N", 0.8333, 1.0, 0.3373], ["N", 0.6667, 0.1667, 0.3373], ["N", 0.8333, 0.5, 0.3373], ["N", 0.0, 0.8333, 0.3373], ["N", 1.0, 0.3333, 0.3373], ["H", 0.3333, 1.0, 0.3171], ["H", 0.1667, 0.1667, 0.3171], ["H", 0.3333, 0.5, 0.3171], ["H", 0.5, 0.8333, 0.3171], ["H", 0.6667, 0.6667, 0.3171], ["H", 0.6667, 0.1667, 0.3171], ["H", 0.8333, 0.5, 0.3171], ["H", 0.0, 0.8333, 0.3171], ["H", 1.0, 0.3333, 0.3171], ["Ga", 0.0017, 0.4966, 0.998], ["Ga", 0.1681, 0.8369, 0.9989], ["Ga", 0.9949, 0.9994, 0.9994], ["Ga", 0.1643, 0.3346, 0.003], ["Ga", 0.3335, 0.6669, 0.997], ["Ga", 0.33, 0.1732, 0.9992], ["Ga", 0.4962, 0.5015, 1.0], ["Ga", 0.6672, 0.8378, 0.9975], ["Ga", 0.5005, 0.0003, 0.0075], ["Ga", 0.6561, 0.3307, 0.9994], ["Ga", 0.8331, 0.6664, 0.9981], ["Ga", 0.8364, 0.1718, 0.0006], ["N", 0.1668, 0.6682, 0.0112], ["N", 0.3346, 0.0062, 0.0123], ["N", 0.1626, 0.1641, 0.0136], ["N", 0.3323, 0.5038, 0.0129], ["N", 0.4983, 0.8318, 0.0124], ["N", 0.4947, 0.3346, 0.0134], ["N", 0.6671, 0.6693, 0.0115], ["N", 0.8314, 0.0014, 0.0126], ["N", 0.6663, 0.1696, 0.0129], ["N", 0.8313, 0.4967, 0.0106], ["N", 0.9992, 0.8341, 0.0118], ["N", 0.0001, 0.337, 0.0145], ["Ga", 0.1667, 0.6661, 0.0502], ["Ga", 0.3312, 0.001, 0.0518], ["Ga", 0.1658, 0.1657, 0.0517], ["Ga", 0.3337, 0.5011, 0.0513], ["Ga", 0.4998, 0.8302, 0.0516], ["Ga", 0.499, 0.3336, 0.0515], ["Ga", 0.6673, 0.6672, 0.0504], ["Ga", 0.8333, 0.9998, 0.051], ["Ga", 0.6689, 0.1694, 0.0521], ["Ga", 0.8339, 0.5001, 0.0502], ["Ga", 0.9993, 0.8333, 0.0507], ["Ga", 0.0002, 0.3346, 0.0521], ["N", 0.0, 0.5, 0.0641], ["N", 0.1667, 0.8333, 0.0641], ["N", 0.0, 0.0, 0.0641], ["N", 0.1667, 0.3333, 0.0641], ["N", 0.3333, 0.6667, 0.0641], ["N", 0.3333, 0.1667, 0.0641], ["N", 0.5, 0.5, 0.0641], ["N", 0.6667, 0.8333, 0.0641], ["N", 0.5, 0.0, 0.0641], ["N", 0.6667, 0.3333, 0.0641], ["N", 0.8333, 0.6667, 0.0641], ["N", 0.8333, 0.1667, 0.0641], ["Ga", 0.0, 0.5, 0.1029], ["Ga", 0.1667, 0.8333, 0.1029], ["Ga", 0.0, 0.0, 0.1029], ["Ga", 0.1667, 0.3333, 0.1029], ["Ga", 0.3333, 0.6667, 0.1029], ["Ga", 0.3333, 0.1667, 0.1029], ["Ga", 0.5, 0.5, 0.1029], ["Ga", 0.6667, 0.8333, 0.1029], ["Ga", 0.5, 0.0, 0.1029], ["Ga", 0.6667, 0.3333, 0.1029], ["Ga", 0.8333, 0.6667, 0.1029], ["Ga", 0.8333, 0.1667, 0.1029], ["N", 0.1667, 0.6667, 0.1156], ["N", 0.3333, 1.0, 0.1156], ["N", 0.1667, 0.1667, 0.1156], ["N", 0.3333, 0.5, 0.1156], ["N", 0.5, 0.8333, 0.1156], ["N", 0.5, 0.3333, 0.1156], ["N", 0.6667, 0.6667, 0.1156], ["N", 0.8333, 1.0, 0.1156], ["N", 0.6667, 0.1667, 0.1156], ["N", 0.8333, 0.5, 0.1156], ["N", 0.0, 0.8333, 0.1156], ["N", 1.0, 0.3333, 0.1156], ["Ga", 0.1667, 0.6667, 0.1543], ["Ga", 0.3333, 1.0, 0.1543], ["Ga", 0.1667, 0.1667, 0.1543], ["Ga", 0.3333, 0.5, 0.1543], ["Ga", 0.5, 0.8333, 0.1543], ["Ga", 0.5, 0.3333, 0.1543], ["Ga", 0.6667, 0.6667, 0.1543], ["Ga", 0.8333, 1.0, 0.1543], ["Ga", 0.6667, 0.1667, 0.1543], ["Ga", 0.8333, 0.5, 0.1543], ["Ga", 0.0, 0.8333, 0.1543], ["Ga", 1.0, 0.3333, 0.1543], ["N", 0.0, 0.5, 0.167], ["N", 0.1667, 0.8333, 0.167], ["N", 0.0, 0.0, 0.167], ["N", 0.1667, 0.3333, 0.167], ["N", 0.3333, 0.6667, 0.167], ["N", 0.3333, 0.1667, 0.167], ["N", 0.5, 0.5, 0.167], ["N", 0.6667, 0.8333, 0.167], ["N", 0.5, 0.0, 0.167], ["N", 0.6667, 0.3333, 0.167], ["N", 0.8333, 0.6667, 0.167], ["N", 0.8333, 0.1667, 0.167], ["Ga", 0.0, 0.5, 0.2058], ["Ga", 0.1667, 0.8333, 0.2058], ["Ga", 0.0, 0.0, 0.2058], ["Ga", 0.1667, 0.3333, 0.2058], ["Ga", 0.3333, 0.6667, 0.2058], ["Ga", 0.3333, 0.1667, 0.2058], ["Ga", 0.5, 0.5, 0.2058], ["Ga", 0.6667, 0.8333, 0.2058], ["Ga", 0.5, 0.0, 0.2058], ["Ga", 0.6667, 0.3333, 0.2058], ["Ga", 0.8333, 0.6667, 0.2058], ["Ga", 0.8333, 0.1667, 0.2058], ["N", 0.1667, 0.6667, 0.2184], ["N", 0.3333, 1.0, 0.2184], ["N", 0.1667, 0.1667, 0.2184], ["N", 0.3333, 0.5, 0.2184], ["N", 0.5, 0.8333, 0.2184], ["N", 0.5, 0.3333, 0.2184], ["N", 0.6667, 0.6667, 0.2184], ["N", 0.8333, 1.0, 0.2184], ["N", 0.6667, 0.1667, 0.2184], ["N", 0.8333, 0.5, 0.2184], ["N", 0.0, 0.8333, 0.2184], ["N", 1.0, 0.3333, 0.2184], ["H", 0.3333, 1.0, 0.2386], ["H", 0.1667, 0.1667, 0.2386], ["H", 0.3333, 0.5, 0.2386], ["H", 0.5, 0.8333, 0.2386], ["H", 0.6667, 0.6667, 0.2386], ["H", 0.6667, 0.1667, 0.2386], ["H", 0.8333, 0.5, 0.2386], ["H", 0.0, 0.8333, 0.2386], ["H", 1.0, 0.3333, 0.2386], ["Ca", 0.1802, 0.1643, 0.6189], ["Ca", 0.208, 0.6059, 0.697], ["O", 0.658, 0.4875, 0.646], ["O", 0.5069, 0.9812, 0.5924], ["O", 0.0006, 0.4227, 0.7695], ["O", 0.278, 0.721, 0.8016], ["Ca", 0.7968, 0.7524, 0.7189], ["Be", 0.524, 0.7875, 0.7058], ["Ca", 0.2147, 0.7368, 0.8795], ["Be", 0.0013, 0.3152, 0.9536], ["O", 0.2374, 0.5819, 0.905], ["O", 0.0884, 0.0017, 0.7037], ["O", 0.6518, 0.7899, 0.7714], ["O", 0.8603, 0.3233, 0.6446], ["O", 0.4861, 0.4892, 0.9638], ["O", 0.8215, 0.4088, 0.8099], ["O", 0.4948, 0.3267, 0.6861], ["O", 0.5031, 0.4742, 0.5908], ["O", 0.9623, 0.8587, 0.7536], ["O", 0.697, 0.2867, 0.7507], ["O", 0.7708, 0.3246, 0.9027], ["O", 0.2119, 0.0118, 0.6473], ["O", 0.6792, 0.8212, 0.9063], ["Be", 0.499, 0.3318, 0.5954], ["Ca", 0.4139, 0.0776, 0.9411], ["O", 0.792, 0.7676, 0.6524], ["Be", 0.2072, 0.7872, 0.7841], ["O", 0.0126, 0.1252, 0.6491], ["Ca", 0.4611, 0.8923, 0.8249], ["Ca", 0.4004, 0.7344, 0.7636], ["O", 0.9881, 0.6537, 0.9089], ["Ca", 0.8467, 0.5995, 0.8292], ["O", 0.1184, 0.7482, 0.6925], ["O", 0.5946, 0.4535, 0.923], ["Ca", 0.0157, 0.8697, 0.6663], ["O", 0.3225, 0.8942, 0.9127], ["O", 0.1411, 0.3305, 0.594], ["Be", 0.885, 0.0753, 0.6676], ["O", 0.5991, 0.9685, 0.7856], ["O", 0.6181, 0.0621, 0.9277], ["Ca", 0.5033, 0.0575, 0.7452], ["Be", 0.6464, 0.8616, 0.7981], ["O", 0.5185, 0.183, 0.6495], ["Be", 0.4442, 0.8322, 0.6058], ["Ca", 0.0678, 0.3467, 0.6635], ["O", 0.3435, 0.6868, 0.5925], ["Ca", 0.1515, 0.6627, 0.6215], ["Be", 0.7041, 0.6813, 0.7708], ["O", 0.607, 0.3139, 0.9639], ["Be", 0.0064, 0.8282, 0.5948], ["O", 0.2516, 0.5452, 0.7395], ["Ca", 0.8809, 0.2886, 0.7253], ["Be", 0.7909, 0.6167, 0.6606], ["O", 0.0016, 0.4734, 0.5929], ["Ca", 0.6221, 0.3844, 0.8856], ["O", 0.2975, 0.1776, 0.9625], ["Be", 0.41, 0.9983, 0.8891], ["O", 0.1159, 0.2953, 0.7433], ["Ca", 0.6566, 0.0385, 0.6923], ["O", 0.3572, 0.1931, 0.5907], ["Be", 0.4, 0.7238, 0.6533], ["O", 0.0171, 0.4772, 0.9613], ["Ca", 0.8247, 0.4782, 0.6185], ["O", 0.3857, 0.8399, 0.6344], ["Ca", 0.7856, 0.2141, 0.7842], ["Ca", 0.8428, 0.9909, 0.616], ["Ca", 0.0036, 0.4172, 0.8949], ["O", 0.63, 0.8309, 0.8275], ["Ca", 0.0192, 0.8432, 0.9399], ["O", 0.1926, 0.8608, 0.9633], ["Be", 0.8361, 0.3547, 0.6731], ["O", 0.1428, 0.3051, 0.9669], ["Ca", 0.2536, 0.1872, 0.6801], ["Be", 0.9969, 0.3294, 0.5961], ["Ca", 0.6661, 0.6738, 0.9395], ["O", 0.6364, 0.3211, 0.5928], ["O", 0.2955, 0.8792, 0.7608], ["Ca", 0.988, 0.0734, 0.7332], ["Ca", 0.4683, 0.5197, 0.6754], ["O", 0.3708, 0.3416, 0.6424], ["Be", 0.6701, 0.7998, 0.6617], ["O", 0.6634, 0.8308, 0.5928], ["O", 0.2511, 0.3986, 0.6957], ["Ca", 0.5015, 0.8329, 0.9277], ["O", 0.8, 0.0792, 0.7495], ["Be", 0.1514, 0.1681, 0.9617], ["O", 0.5529, 0.8798, 0.7313], ["Be", 0.9719, 0.6135, 0.6819], ["Ca", 0.6676, 0.657, 0.6154], ["Ca", 0.8126, 0.4565, 0.9408], ["Ca", 0.6718, 0.1529, 0.6232], ["O", 0.4187, 0.7809, 0.685], ["O", 0.8435, 0.6671, 0.9615], ["Ca", 0.3257, 0.9214, 0.6724], ["O", 0.8259, 0.61, 0.6923], ["Ca", 0.8212, 0.4995, 0.7706], ["Be", 0.9483, 0.779, 0.7793], ["O", 0.5227, 0.693, 0.6448], ["Be", 0.6423, 0.1783, 0.9086], ["O", 0.971, 0.4625, 0.6896], ["O", 0.782, 0.6187, 0.8703], ["O", 0.7324, 0.9748, 0.6561], ["Be", 0.2259, 0.4044, 0.7246], ["O", 0.7073, 0.2668, 0.6907], ["O", 0.3463, 0.6677, 0.9608], ["O", 0.8026, 0.6864, 0.793], ["Be", 0.6694, 0.9366, 0.7561], ["O", 0.6682, 0.8525, 0.9619], ["O", 0.8573, 0.1854, 0.593], ["Ca", 0.1759, 0.681, 0.9394], ["Ca", 0.283, 0.4629, 0.9368], ["O", 0.4979, 0.1562, 0.8967], ["O", 0.007, 0.5939, 0.8582], ["Be", 0.5158, 0.3357, 0.6524], ["Be", 0.9217, 0.6241, 0.8807], ["O", 0.2445, 0.5705, 0.6508], ["O", 0.0098, 0.9722, 0.5925], ["O", 0.0211, 0.284, 0.9237], ["Be", 0.5397, 0.3972, 0.9509], ["Ca", 0.6615, 0.4143, 0.7165], ["O", 0.8661, 0.6851, 0.5923], ["O", 0.8559, 0.2059, 0.9659], ["Ca", 0.1429, 0.8743, 0.7296], ["O", 0.4567, 0.0741, 0.7024], ["O", 0.014, 0.0229, 0.962], ["O", 0.9515, 0.6388, 0.6499], ["Ca", 0.8168, 0.0514, 0.9356], ["O", 0.8983, 0.1476, 0.6942], ["Ca", 0.3488, 0.0182, 0.6152], ["O", 0.6319, 0.7554, 0.6941], ["Be", 0.1224, 0.4267, 0.7556], ["Ca", 0.6925, 0.7696, 0.8661], ["O", 0.1497, 0.8321, 0.5926], ["O", 0.3936, 0.9284, 0.8623], ["Ca", 0.0618, 0.5381, 0.8103], ["Be", 0.5409, 0.2059, 0.6822], ["O", 0.0471, 0.7234, 0.7892], ["Ca", 0.3445, 0.5063, 0.6164], ["O", 0.6853, 0.5798, 0.7476]]}, "definitions": "The barrier for holes is the channel's valence edge less the insulator's, and that for electrons is the insulator's conduction edge less the channel's. By our own rule, the glass's valence edge passes over one filled level for every 20 anions, which in oxides usually puts it 0.2 to 0.7 eV under the highest, and with nitrogen can put it further. Its conduction edge passes over up to as many empty levels that are spread over fewer than ten atoms.", "run_times": ["r²SCAN and HSE06 on the channel's crystal (4 atoms): 11 s on 16 vCPUs (Intel Xeon).", "melt, quench and vibrations of the glass with PET-MAD, 6 runs (126 atoms): 2,873 to 4,434 s each on 4 vCPUs (AMD EPYC).", "r²SCAN relaxation of the glass in the DFT code, 6 runs (126 atoms): 297 to 685 s each on 16 vCPUs (Intel Xeon).", "levels of the glass in the DFT code, once with HSE06 and twice with dielectric-dependent PBE0, 6 runs (126 atoms): 255 to 727 s each on 16 vCPUs (Intel Xeon).", "melt and quench of the insulator on the channel with PET-MAD, 10 runs (307 atoms): 1,385 to 1,849 s each on 16 vCPUs (AMD EPYC).", "r²SCAN relaxation of the stack in the DFT code, 10 runs (397 atoms): 502 to 1,401 s each on 16 vCPUs (Intel Xeon)."]}